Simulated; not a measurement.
{"formula": "Ag2ZnSnS4", "space_group": "I-4", "property": "point defect", "of": {"defect": "Gd on Ag's site", "site": ["Ag", "2c", 0, 0.5, 0.25]}, "method": {"name": "r²SCAN supercell at one k-point, searched from several starting structures in PBEsol, corrected for its size, and set against HSE06's band edges, with the 4f electrons of Gd held in the core, as many as Gd³⁺ has, but put in the valence for a final correction to the energy", "program": "VASP 6.6.1, with our DFT code for the band edges and the permittivity, and pydefect 0.10.1 for the correction", "known_error": "This sort of defect wasn't checked systematically, but donors' levels deeper than 0.1 eV were 0.4 eV from measured ones on average, and anion vacancies' 0.6 eV; any level at which the 4f shell of Gd gains or loses an electron is missing, and so is any charge that needs one; formation energies were 0.5 eV off for Schottky and Frenkel pairs, nearly all in halides, and a like calculation of neutral oxygen vacancies was 0.8 eV off. The correction for Gd's 4f electrons hasn't been checked against measurement."}, "notes": ["Charges from +2 to 0 were calculated, in a supercell of 48 atoms whose images lie 10.7 Å apart. There, at one mean-value k-point, away from Γ, VASP relaxed twelve defect structures with PBEsol, and then, with r²SCAN, the best at each charge that the defect held. A relaxation stops, often at its first step in the second functional, once it is predicted to gain under 4 meV more in the first or 8 meV in the second, and that gain is counted. One that runs out of steps may have up to 50 meV left. The size correction (after Kumagai and Oba) uses a static permittivity of 9.5 to 9.9 by axis. Of two sites it is on the one that is lowest at a charge of +2, by 0.09 eV in PBEsol. Its other charges were started only there, and on another site its levels may differ.", "Only the nearest neighbours are listed, so longer bonds may be left out.", "The remaining notes are on the crystal's structure and ground state.", "r²SCAN puts Cu's and Ag's filled d levels too high, so such a compound's gap is typically 0.6 to 1.1 eV too narrow, and can close."], "caution": "Some of these results are doubtful; see the notes after them.", "structure": {"cell": {"a": 5.818, "c": 10.861}, "sites": [["Ag", "2a", 0, 0, 0], ["Ag", "2c", 0, 0.5, 0.25], ["Zn", "2b", 0, 0, 0.5], ["Sn", "2d", 0, 0.5, 0.75], ["S", "8g", 0.2238, 0.2448, 0.6213]], "relaxed_in": "r²SCAN", "starting_structure": "a calculated one from the Alexandria database"}, "values": {"host_band_gap_eV": 1.63, "stable_charges": null, "transition_levels": [{"charges": "+2/+1", "above_valence_band_eV": null, "below_conduction_band_eV": null}, {"charges": "+1/0", "above_valence_band_eV": null, "below_conduction_band_eV": null}], "formation_energy_with_fermi_level_at_valence_band_top_eV": {"+2": 0.04, "+1": null, "0": 2.81}, "formation_energy_with_fermi_level_in_mid_gap_eV": null, "growth_for_these_energies": {"favours_the_defect": "most", "chemical_potentials_from_elements_at_0_K_eV": {"Gd": -5.1, "Ag": 0.0}, "in_equilibrium_with": ["elemental Ag", "solid ZnS from the Materials Project", "solid Gd₂S₃ from the Materials Project", "solid SnS from the Materials Project"]}, "unpaired_electrons_outside_4f_shells": {"+2": 0, "+1": 1, "0": 0}}, "ground_state": {"method": "r²SCAN", "program": "our DFT code", "energy_above_hull_meV_per_atom": 0, "magnetic_order": "none"}, "notes_on_the_results": {"notes": ["Aligned by the mean electrostatic potential, HSE06's valence-band top lies 0.48 eV below r²SCAN's, and its conduction-band bottom 0.20 eV above r²SCAN's, whose gap is 0.95 eV with the supercell's settings. These values leave out spin–orbit coupling, which hardly changes the ground state's gap. Unless it is said below, a deep level stays put while those edges move, so its depth changes by that edge's shift.", "The charges' crossing (+2/0) lies 1.38 eV above the valence-band top.", "At a charge of +2, it has 4 S at 2.66 Å, where Ag had 4 S at 2.56 Å. At a charge of 0, it has 4 S at 2.50 to 2.68 Å, where Ag had 4 S at 2.56 Å, and lies 0.5 Å off the site, and one S atom has moved 0.8 Å towards the defect's site. At a charge of +1 the defect has the localised electron. 27% of its orbital is on one Sn, with 44% in all on four S and 7% on one Gd nearby. The Sn's 4 bonds to S, of 2.40 to 2.48 Å, lengthen by between 0.10 and 0.23 Å.", "The following capture's numbers are only for information, and aren't settled, since the energy of one of its two charges isn't. At a charge of +1 the defect can capture a hole from the valence-band top, which frees 1.24 eV. The atoms then move, by 5.9 amu^½ Å in mass-weighted distance, and give 0.60 eV to phonons, so the emission peaks at 0.64 eV. Of that relaxation, 0.08 eV is the correction for the cell's size, mostly for the ions' polarisation beyond it. The motion and its forces are only those within the cell. By the forces that set off that motion, the phonons' mean energy is 28 meV, and so the Huang–Rhys factor is 21. That makes the band 0.30 eV wide at half its height in the cold, and 0.43 eV at 300 K. The two states' parabolas cross 0.17 eV up, which is the classical barrier to capture without light. Any error in HSE06's gap passes into these energies.", "The 4f electrons of Gd are held in the core, so any band edge, level or trapping that they would bring is left out. But the competing phases have those electrons in the valence. So VASP repeated the finished supercell that way at charges of +2 and 0, with the atoms held and seven more unpaired electrons, and likewise the ferromagnetic metal. That moved the formation energy by +0.19 eV at +2 and +0.17 eV at 0, which the energies and levels here include. The change at +2 is taken to hold at a charge of +1 too, where Gd's own state is much the same. Each charge's spin and structure were chosen with the 4f electrons still in the core. No run was made at a negative charge, since the search stops where PBEsol shows no level of the defect's own for more electrons, so such a state isn't ruled out.", "At a charge of +1 the electron is loosely trapped. In our tests such ones came out up to 1.1 eV deeper than in HSE06, so that charge's energy and levels aren't settled. That charge may be the lowest in mid-gap, so the energy there isn't settled.", "These numbers aren't settled, and are only for information. The charges that came out stable are +2, +1 and 0. With the Fermi level at the valence-band top, the formation energy came out at 1.28 eV at a charge of +1. A localised carrier's energy is from an orbital of the distorted cell without it, and moves with its band edge from r²SCAN to HSE06. Counted from the valence-band top, the runs put the level (+2/+1) at 1.24 eV and the level (+1/0) at 1.53 eV. In mid-gap the formation energy came out at 1.68 eV."]}, "run_times": {"this_property": ["Our DFT code, r²SCAN single point (8 atoms, 4×4×4 k-mesh): 9 s on 4 vCPUs (AMD EPYC).", "Our DFT code, HSE06 single point with band energies (8 atoms, 75 k-points, bands at 1 k-point): 49 s on 16 vCPUs (AMD EPYC).", "Our DFT code, r²SCAN single point with band energies (8 atoms, 5×5×5 k-mesh, bands at 4 k-points): 9 s on 4 vCPUs (AMD EPYC).", "Our DFT code, r²SCAN DFPT Γ-point phonons, permittivity and Born charges with their ground state (8 atoms, 128 k-points, 432-point k-mesh for the density and further k-points of its own for the field's response): 92 s on 16 vCPUs (AMD EPYC).", "pydefect, finite-size charge corrections, 13 runs: 2 to 4 s each on 4 vCPUs, summing to 36 s.", "Its runs, timed or not, include those on the perfect crystal, and any on an element, but not those behind its hull of competing phases."]}}